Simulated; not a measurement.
{"formula": "PbBe2(PO4)2", "space_group": "P2_1/c", "property": "Bader charges", "method": {"name": "r²SCAN, with Bader's analysis of the density", "program": "our DFT code", "known_error": "In our tests on over 100 crystals, our DFT code's and VASP's mean charges of an element differed by 0.01 e in the median, and by about 0.3 e at most, in perchlorates, where our DFT code's match a calculation with all the electrons."}, "notes": ["A Bader charge is not an oxidation state: in a salt it's usually smaller, and in an alloy it also counts how the atoms share the space.", "Our own script averages the atoms' charges, and gives any maximum of the density on a bond between two like atoms of a non-metal or metalloid to those atoms.", "The values leave out spin–orbit coupling.", "The remaining notes are on the crystal's structure and ground state.", "The gap in r²SCAN is typically 20 to 30% too narrow, by our tests.", "With spin–orbit coupling a gap in r²SCAN is usually too narrow, so it needn't be nearer the real one than the gap without."], "caution": "The crystal's structure or ground state is in some doubt; see the notes after the results.", "values": {"mean_charges_e": {"Pb": 1.57, "Be": 1.77, "P": 3.9, "O": -1.61}, "mean_basin_volumes_Å3": {"Pb": 21.9, "Be": 1.4, "P": 2.7, "O": 15.5}}, "structure": {"cell": {"a": 8.082, "b": 9.048, "c": 8.42, "beta": 90.11}, "sites": [["Pb", "4e", 0.2437, 0.0924, 0.3941], ["Be", "4e", 0.0717, 0.0825, 0.7736], ["Be", "4e", 0.4241, 0.6932, 0.4349], ["P", "4e", 0.0658, 0.6958, 0.4317], ["P", "4e", 0.4364, 0.0871, 0.7692], ["O", "4e", 0.0181, 0.5871, 0.2977], ["O", "4e", 0.0473, 0.6442, 0.8688], ["O", "4e", 0.0618, 0.1794, 0.9331], ["O", "4e", 0.2389, 0.6669, 0.4934], ["O", "4e", 0.2587, 0.1014, 0.701], ["O", "4e", 0.4443, 0.1842, 0.9177], ["O", "4e", 0.4457, 0.6405, 0.8623], ["O", "4e", 0.4846, 0.5729, 0.3029]], "relaxed_in": "r²SCAN", "starting_structure": "a calculated one from the Materials Project"}, "ground_state": {"method": "r²SCAN", "program": "our DFT code", "energy_above_hull_meV_per_atom": 0, "magnetic_order": "none"}, "notes_on_the_results": {"notes": ["The remaining notes are on the crystal's structure and ground state.", "The ground state's band edges weren't searched for again with spin–orbit coupling, so its gap with that may be too wide."]}, "run_times": {"this_property": ["Our DFT code, r²SCAN single point with Bader charges (52 atoms, 72 k-points): 43 s on 16 vCPUs (AMD EPYC)."]}}